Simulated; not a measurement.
{"formula": "BaY2Si3O10", "space_group": "P2_1/m", "property": "refractive index and optical absorption", "method": {"name": "r²SCAN by independent particles, moved to HSE06's gap, without excitons, local fields, phonons or spin–orbit coupling", "program": "dft", "known_error": "In our tests on 54 crystals with direct gaps over 1.2 eV, it missed the refractive index measured below the gap by 3% on average, while Abbe numbers were about a quarter too high, and absorption near the edge was often only half the measured."}, "notes": ["The onsets share the error of HSE06's gap. In our tests on 19 crystals other than halides to which it gave over 6 eV, HSE06 missed the measured gap, mostly an edge of absorption, by 0.65 eV on average, and was usually too narrow.", "The remaining notes are on the crystal's structure and ground state.", "The gap in r²SCAN is typically 20 to 30% too narrow, by our tests."], "structure": {"cell": {"a": 5.414, "b": 12.2, "c": 6.867, "beta": 106.5}, "sites": [["Ba", "2e", 0.2381, 0.25, 0.4827], ["Y", "4f", 0.1581, 0.599, 0.1842], ["Si", "2e", 0.418, 0.25, 0.0119], ["Si", "4f", 0.3045, 0.5615, 0.7135], ["O", "2e", 0.1249, 0.25, 0.8656], ["O", "2e", 0.6281, 0.25, 0.8858], ["O", "4f", 0.1032, 0.5506, 0.8514], ["O", "4f", 0.1637, 0.6229, 0.5033], ["O", "4f", 0.4326, 0.0547, 0.6903], ["O", "4f", 0.4523, 0.1428, 0.1613]], "relaxed_in": "r²SCAN", "starting_structure": "a measured one from the Crystallography Open Database"}, "values": {"refractive_index_at_long_wavelengths": 1.71, "electronic_permittivity": 2.94, "refractive_index_at_589_nm": 1.73, "refractive_index_at_589_nm_by_polarisation": {"along b": 1.72, "at 44° from c": 1.73, "at 27° from a": 1.74}, "birefringence_at_long_wavelengths": 0.022, "birefringence_at_589_nm": 0.023, "abbe_number": 63, "onset_of_direct_absorption_at_1_per_μm_eV": 7.19, "onset_above_band_gap_eV": 0.52, "onset_of_direct_absorption_at_10_per_μm_eV": 7.84, "direct_absorption_at_589_nm_per_μm": 0, "efficiency_of_an_ideal_solar_cell_0.5_μm_thick_by_direct_absorption_percent": 0.0}, "ground_state": {"method": "r²SCAN", "program": "dft", "energy_above_hull_meV_per_atom": 0, "magnetic_order": "none"}, "notes_on_the_results": {"notes": ["Every transition is moved up by 1.04 eV, which makes the least direct gap 6.68 eV, as in HSE06. That is also its band gap, to within 0.02 eV.", "The transition across r²SCAN's least direct gap, at Γ, is forbidden or nearly so: its Kane energy 2|p|²/m is under 0.01 eV. The first transition at that point whose mean Kane energy is 1 eV or more lies 1.07 eV higher.", "Direct absorption that is under 1 per μm, but can still matter in a thick piece, begins at the least direct gap of 6.68 eV.", "Some polarisation reaches 1 per μm at 7.07 eV, and at 7.46 eV all of them do, a spread of 0.39 eV. The first polarisation lies at 19° from c and the last at 47° from c, 66° apart.", "Up to 14 eV, the mean ε₂, smoothed, has peaks of 3.6 at 9.5 eV and 3.6 at 11.6 eV."]}, "run_times": {"this_property": ["HSE06 single point with band energies (32 atoms, 12 k-points, bands at 2 k-points): 22 s on 16 vCPUs (AMD EPYC).", "r²SCAN single point with independent-particle optics, 2 runs (32 atoms, 40 k-points): 15 s (1 k-point for the optics, 95 empty bands) and 5.9 min (131 empty bands) on 16 vCPUs (AMD EPYC).", "Together these used 1.7 vCPU-hours."]}}